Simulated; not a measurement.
{"formula": "Nd3SbO7", "space_group": "Cmcm", "property": "refractive index and optical absorption", "method": {"name": "r²SCAN by independent particles, moved to HSE06's gap, without excitons, local fields, phonons or spin–orbit coupling", "program": "our DFT code"}, "notes": ["If p, d or f levels of Sb form a band edge, spin–orbit coupling mixes them, which can brighten a weak or forbidden transition, though not one that parity forbids, and can shrink the spread between polarisations. The 4f electrons of Nd are held in the core, so every transition from or to them is missing, and the real crystal can absorb light below these onsets.", "The remaining notes are on the crystal's structure and ground state.", "Nd is calculated as trivalent, with its 4f electrons held in the core, so their moment and levels are left out. Its PAW file is pslibrary's, regenerated with an added f projector that was set by agreement with VASP.", "The gap in r²SCAN is usually too narrow, but the 4f levels that are left out, above all Pr's and Tb's, can really lie inside a wide gap, and make the real one narrower still.", "The ground state's values with spin–orbit coupling are our DFT code's without it, plus the changes that VASP finds in r²SCAN, since our DFT code can't add it with our PAW files that hold 4f electrons in the core."], "values": {"refractive_index_at_long_wavelengths": 1.97, "electronic_permittivity": 3.89, "refractive_index_at_589_nm": 2.01, "refractive_index_at_589_nm_by_polarisation": {"along a": 2.01, "along b": 1.99, "along c": 2.01}, "birefringence_at_long_wavelengths": 0.019, "birefringence_at_589_nm": 0.02, "abbe_number": 42, "onset_of_direct_absorption_at_1_per_μm_eV": 5.15, "onset_above_band_gap_eV": 0.53, "onset_of_direct_absorption_at_10_per_μm_eV": 5.95, "direct_absorption_at_589_nm_per_μm": 0, "efficiency_of_an_ideal_solar_cell_0.5_μm_thick_by_direct_absorption_percent": 0.0}, "structure": {"cell": {"a": 10.939, "b": 7.546, "c": 7.664}, "sites": [["Nd", "4a", 0, 0, 0], ["Nd", "8g", 0.2267, 0.2939, 0.25], ["Sb", "4b", 0, 0.5, 0], ["O", "4c", 0, 0.4206, 0.25], ["O", "8g", 0.1317, 0.0212, 0.25], ["O", "16h", 0.1258, 0.3144, 0.5345]], "relaxed_in": "r²SCAN", "starting_structure": "a calculated one from the Materials Project"}, "ground_state": {"method": "r²SCAN", "program": "our DFT code", "energy_above_hull_meV_per_atom": 0, "magnetic_order_without_4f_moments": "none"}, "notes_on_the_results": {"notes": ["Every transition is moved up by 0.97 eV, which makes the least direct gap 4.89 eV, as in HSE06. The band gap in HSE06 is 4.63 eV, and without phonons nothing is absorbed between the two.", "The transition across r²SCAN's least direct gap, at Γ, is weak: its Kane energy 2|p|²/m is 0.06 eV, as a mean over polarisations (0.19 along a, 0.00 along b and 0.00 along c). The first transition at that point whose mean Kane energy is 1 eV or more lies 0.24 eV higher.", "Some polarisation reaches 1 per μm at 5.00 eV, and at 5.43 eV all of them do, a spread of 0.43 eV. By axis, it is first reached at 5.43 eV along a, 5.00 eV along b and 5.13 eV along c.", "Up to 12 eV, the mean ε₂, smoothed, has peaks of 5.1 at 8.3 eV and 7.0 at 10.3 eV.", "The onsets share the error of HSE06's gap. In our tests on crystals other than halides to which it gave 4 to 6 eV, HSE06 missed 14 measured band gaps by 0.4 eV on average, nearly always too narrow, and 28 edges of absorption by as much, either way."], "on_the_method": {"known_error": "We have no test with 4f electrons held in the core, and in our tests on 54 other crystals with direct gaps over 1.2 eV, it missed the refractive index measured below the gap by 3% on average."}}, "run_times": {"this_property": ["Our DFT code, HSE06 single point with band energies (22 atoms, 3×3×3 k-mesh, bands at 7 k-points): 3.8 min on 16 vCPUs (AMD EPYC).", "Our DFT code, r²SCAN single point with independent-particle optics, 2 runs (22 atoms, 60 k-points): 27 s (1 k-point for the optics, 69 empty bands) and 10 min (98 empty bands) on 4 vCPUs (AMD EPYC).", "Together these used 1.7 vCPU-hours."]}}